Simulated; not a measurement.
{"formula": "VPdAu", "space_group": "I4mm", "property": "magnetic ground state among collinear orders", "method": {"name": "r²SCAN", "program": "dft", "known_error": "On metals of V to Ni other than oxides and halides in our tests, it told rightly whether a magnet has a net moment or is an antiferromagnet in 82 of 96, made strong magnets' net moments 14% too large on average, and gave moments to 13 of 22 that have no magnetic order. Its competing phases and elements may have used any of our builds. Put on one zero, their energies agreed within 0.13 meV per atom in nine of ten, but about one magnetic run in fifty ended in another state."}, "notes": ["The moments are spins alone, and a site's is that within a sphere whose radius is about 0.4 of its atom's shortest bond.", "The values with spin–orbit coupling rest on a further run, with no atom moved and the spins started along c. All the others leave it out.", "Plain r²SCAN's moments in the antiferromagnetic metals that we tested were about right where the measured ones are large, but 1 to 2 μB too high where those are about 2 μB or less. Plain r²SCAN also gives moments, small or large, to many metals that have no magnetic order.", "r²SCAN's large moments on V made several metals' volumes over 5% too large in our tests."], "caution": "Some of these results are doubtful; see the notes after them.", "values": {"magnetic_order": "antiferromagnetic", "kind_of_order_is_decided_in_this_method": true, "net_moment_μB_per_formula_unit": 0.0, "site_moments_μB": {"V": [1.79, -1.79]}, "with_spin_orbit": {"sizes_of_spin_moments_μB": {"V": 1.79}}, "without_it_on_the_same_k_points": {"sizes_of_spin_moments_μB": {"V": 1.8}}, "list_of_orders": [{"order": "the ground state's order (spins opposed in all of the V–V pairs at 2.83 Å and half at 6.17 Å)", "energy_meV_per_magnetic_atom": -182}, {"order": "spins opposed in half of the V–V pairs at 2.83 Å and half at 6.17 Å", "energy_meV_per_magnetic_atom": -141}, {"order": "parallel spins", "energy_meV_per_magnetic_atom": 0}, {"order": "spins opposed in none of the V–V pairs at 2.83 Å and all at 6.17 Å", "energy_meV_per_magnetic_atom": 10.1}]}, "structure": {"cell": {"a": 2.827, "c": 11.675}, "sites": [["V", "2a", 0, 0, 0], ["Pd", "2a", 0, 0, 0.3463], ["Au", "2a", 0, 0, 0.6663]], "relaxed_in": "r²SCAN", "starting_structure": "a calculated one from the Alexandria database"}, "ground_state": {"method": "r²SCAN", "program": "dft", "energy_above_hull_meV_per_atom": 25}, "notes_on_the_results": {"notes": ["By their coarse meshes of k-points, the list's energies can be several meV off.", "The crystal lies 25 meV per atom above another structure of this formula, one from Alexandria in space group C2/c.", "Spins are opposed in all of the V–V pairs at 2.83 Å and in none at 4.00 Å. The spins form alternating (110) layers, 2.0 Å apart.", "This is the lowest state found from 11 collinear starts. The list's distances and energies, per V, are from rougher runs with fewer k-points, on one structure close to the final one. With the two compared states relaxed and with the full k-points, this state lies 151 meV per V below parallel spins.", "In its magnetic order, a distortion strains the crystal by up to 0.3%, which is averaged out in the structure that is given."]}}